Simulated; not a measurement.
{"fragment": "Ti(cyclo[CCHCHCHCH])(CH3)2Cp", "formula": "TiC12H15", "abbreviations": {"Cp": "cyclopentadienyl, C5H5"}, "face": "Al₃Ti(110)", "about": "Part of a network of reactions for the thermal atomic layer deposition of Al3Ti on itself. The slab was cut from the crystal at rev-vdW-DF2's lattice (a = 3.833, c = 8.610 Å), and is 8.1 Å thick, with its lowest 57% of atoms held and Al outermost. In rev-vdW-DF2 it had the lowest surface energy of 23 endings of 9 low-index faces that aren't polar, each in its smallest cell, at chemical potentials midway between those of the film's equilibria with its two neighbouring solids. In rev-vdW-DF2's tests of this slab with Cl, CO and an adatom, a finer k-mesh than the energies' moved an energy of adsorption by up to 0.03 eV (1.9%), a wider cell (where the site was the same) by 0.007 eV (0.5%), and more held layers by 0.07 eV (4.5%), where the percentages are of those energies' mean size.", "method": "Plane-wave PAW DFT. rev-vdW-DF2 made the structures and vibrations, from starts that learned potentials proposed, and r²SCAN+rVV10, optB88-vdW and RPBE are single points on those structures. optB88-vdW is close kin to rev-vdW-DF2, so their agreement shows little, and RPBE has no dispersion, so it binds large fragments too weakly. A star marks what is adsorbed. Each fragment is alone in its cell on a clean face, where a film that grows is crowded and rough. Energies are electronic, with no zero-point energy unless they say so. The slab is Al88Ti24, with its lowest 64 atoms held, in a cell of 1.87 nm² by 27.5 Å, with a dipole correction. Its k-mesh is 2×2 shifted for structures and 2×2 shifted for energies, which are extrapolated from a Gaussian smearing of 0.2 eV. Each energy had a search for lower electronic states. rev-vdW-DF2's also tested for a magnet, and the other methods have spin only where it found one. Free molecules and solids were relaxed in rev-vdW-DF2 too, in cells and meshes of their own, and each method has one cutoff for them and the slab. Atoms count as bonded within 1.22 times the sum of their covalent radii plus 0.1 Å, and hollows of different stacking aren't told apart. Wavenumbers are with the slab held still, so by the reduced mass the stretch of a bond to one of its atoms is too low, by up to about half where that atom is much the lighter.", "search": "The learned potential PET-MAD relaxed 112 starts, which were made by docking it at random sites. It then tried 96 changes to the lowest. Another learned potential relaxed 144 more starts. DFT relaxed 4 of the proposed structures.", "known_errors": ["Against 9 binding energies of H, O and small molecules on Ru, Rh and Ir, derived from measurements, the mean absolute error was 0.33 eV (29% of the mean size) in rev-vdW-DF2, 0.49 (43%) in r²SCAN+rVV10, 0.33 (29%) in optB88-vdW and 0.29 (25%) in RPBE. In rev-vdW-DF2, all of them were too strong. RPBE's error is mostly that of NH₃ and two alkanes, which it binds too weakly or not at all. In rev-vdW-DF2, 7 differences between them of over 0.2 eV (0.61 on average) were 25% off, and 100% had the right sign. So rev-vdW-DF2 missed our pass mark (0.2 eV and 25%, with differences under 50% off and 85% right in sign). Trends between faces are barely tested. No measured case had a halogen, a precursor or a large ligand, or was on Mo or a compound.", "In all 26 whole reactions that were checked against tabulated enthalpies (of metal halides, carbonyls and RuO₄), all four methods put the way from the gaseous precursor to the film too far uphill, by a mean 1.6 to 1.9 eV a molecule (47% to 57% of the mean size). Their spread doesn't show this error, and how it's shared among the steps is unknown.", "A random 75 early fragments were searched again, about three times as hard and from another seed. In rev-vdW-DF2 that found a state over 0.1 eV lower (3% of a mean formation energy) in 6 of them, by at most 0.8 eV. The larger ones among them had had about 50 to 65 starts on PET-MAD, where later ones have 112."], "first_starts_that_became_something_else_on_PET-MAD": {"Ti(cyclo[CCHCHCHCH])(CH3)(Cp)* + CH3*": 41, "Ti([CH]1[CH][CH][C]([CH]2[CH][CH][CH][CH]2)[CH]1)(CH3)2*": 9, "Ti(MeCp)(CH3)(Cp)*": 9, "Ti(CH3)Cp2* + CH2*": 1, "others": 2}, "formation_energy_eV": {"reaction": "Ti(solid) + 12 CH4(g) → Ti(cyclo[CCHCHCHCH])(CH3)2(Cp)* + 16.5 H2(g)", "rev-vdW-DF2": 10.99, "r²SCAN+rVV10": 12.27, "optB88-vdW": 10.69, "RPBE": 14.07, "range": "3.38 eV, 28% of their mean size (1.58 eV without RPBE)", "signs": "agree"}, "in_rev-vdW-DF2": {"bonded": "C to 2 Al", "bonds_to_the_slab_Å": {"C20–Al(s)": [2.05, 2.25]}, "own_bonds_Å": {"Ti1–C2": 2.17, "Ti1–C6": 2.17, "Ti1–C10": 2.37, "Ti1–C12": 2.41, "C10–C12": 1.42, "Ti1–C14": 2.42, "C12–C14": 1.42, "Ti1–C16": 2.4, "C14–C16": 1.41, "Ti1–C18": 2.37, "C10–C18": 1.42, "C16–C18": 1.42, "Ti1–C20": 2.42, "Ti1–C21": 2.42, "C20–C21": 1.46, "Ti1–C23": 2.44, "C21–C23": 1.41, "Ti1–C25": 2.44, "C23–C25": 1.42, "Ti1–C27": 2.42, "C20–C27": 1.44, "C25–C27": 1.41}, "bader_charge_e": -0.98, "bader_charges_e": {"Ti1": 1.71, "C2": -0.36, "C6": -0.39, "C10": -0.15, "C12": -0.11, "C14": -0.11, "C16": -0.12, "C18": -0.16, "C20": -1.02, "C21": -0.18, "C23": -0.1, "C25": -0.13, "C27": -0.14}, "work_function_eV": {"clean": 4.31, "with_it": 4.03}, "largest_move_of_a_slab_atom_Å": 0.12, "wavenumbers_cm-1": "25 38 41 53 68 85 143 157 167 172 193 204 221 240 249 261 283 296 302 333 395 454 470 522 537 583 595 595 607 658 685 804 807 811 818 825 832 834 835 842 891 898 903 907 1006 1011 1018 1037 1053 1059 1060 1103 1114 1122 1133 1153 1253 1272 1348 1368 1369 1375 1390 1394 1403 1408 1418 1432 1436 2899 2921 2974 2997 3008 3018 3098 3103 3114 3118 3122 3136 3143 3153 3158", "poses_and_their_eV_above_it_on_the_structures_mesh": [["C to 2 Al", 0.0], ["C to 2 Al", 0.02]], "structure_Å": "Ti1 0.00 0.00 3.86; C2 1.11 0.32 5.70; H3 1.22 -0.60 6.30; H4 2.12 0.68 5.44; H5 0.62 1.08 6.32; C6 0.47 2.00 3.19; H7 1.57 2.14 3.22; H8 0.13 2.20 2.16; H9 0.01 2.75 3.85; C10 -1.97 -1.17 4.49; H11 -1.95 -2.26 4.54; C12 -1.69 -0.29 5.56; H13 -1.40 -0.57 6.56; C14 -1.83 1.04 5.07; H15 -1.63 1.95 5.63; C16 -2.19 0.97 3.71; H17 -2.35 1.82 3.05; C18 -2.28 -0.39 3.34; H19 -2.53 -0.77 2.35; C20 0.67 -0.88 1.71; C21 1.87 -0.44 2.40; H22 2.50 0.39 2.08; C23 2.08 -1.24 3.54; H24 2.90 -1.15 4.24; C25 1.03 -2.19 3.60; H26 0.90 -2.95 4.37; C27 0.19 -1.99 2.49; H28 -0.70 -2.57 2.25; Al(s) -0.30 -0.02 0.11; Al(s) 1.87 -1.75 0.02"}, "run_times": ["a search for a fragment's poses with the learned potential PET-MAD (140 atoms): 3,771 s on 16 vCPUs (Intel Xeon).", "relaxations with a learned potential, and not DFT (140 atoms): 45 s on one shared H100.", "rev-vdW-DF2 relaxation of a slab, 5 runs (112 to 140 atoms): 39 to 861 s each on 16 vCPUs (AMD EPYC, Intel Xeon).", "rev-vdW-DF2 single point on a slab, with a search for lower electronic states, 3 runs (112 to 140 atoms): 21 to 271 s each on 16 vCPUs (AMD EPYC).", "r²SCAN+rVV10 single point on a slab, with a search for lower electronic states, 2 runs (112 to 140 atoms): 121 to 285 s each on 16 vCPUs (AMD EPYC, Intel Xeon).", "optB88-vdW single point on a slab, with a search for lower electronic states, 2 runs (112 to 140 atoms): 40 to 41 s each on 16 vCPUs (AMD EPYC).", "RPBE single point on a slab, with a search for lower electronic states, 2 runs (112 to 140 atoms): 27 to 104 s each on 16 vCPUs (AMD EPYC, Intel Xeon).", "rev-vdW-DF2 force constants of an adsorbate by finite differences in the DFT code, 5 runs (140 atoms): 950 to 2,381 s each on 16 vCPUs (AMD EPYC, Intel Xeon)."]}